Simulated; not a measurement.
{"formula": "HfFe2", "space_group": "P6_3/mmc", "property": "surface energy and work function", "of": {"face": "(1 0 -1 0)", "termination": "Hf2Fe, with 2 Fe at 0.72 Å beneath it as cut"}, "method": {"name": "r²SCAN on a slab", "program": "dft", "known_error": "In our r²SCAN tests on four faces of Fe and Ni, work functions were 0.25 to 1.0 eV too low, and Fe's mean surface energy matched measurement; other magnets' are untested."}, "notes": ["The slab was started in the crystal's magnetic order, and no other was tried at the face.", "The surface stress is rough: in our test on one face of a metal, it went from 0.8 to 1.9 N/m with the mesh and the thickness.", "The moments are sizes, for each element's outermost atoms, however deep those lie. Each is within a sphere whose radius is about 0.4 of its atom's shortest bond, so a change in that bond at the face changes the value by that alone.", "The cut breaks 39.6 Hf–Fe (2.90 to 2.92 Å), 9.9 Fe–Fe (2.48 Å) and 9.9 Hf–Hf (3.04 Å) bonds per nm², for the two new faces together.", "The slab is bare and stoichiometric. A learned potential (PET-OMat) chose its cut and starting positions, from which r²SCAN relaxed it. A reconstruction may have been missed, and no other thickness was tried.", "The values leave out spin–orbit coupling.", "The remaining notes are on the crystal's structure and ground state.", "r²SCAN puts the magnetic metals Cr, Fe and Co too low in energy beside many of their compounds, so one that has been made can seem unstable, most of all where that element is among its competing phases.", "r²SCAN can give a metal moments that are too large, or that the real one lacks, and can choose the wrong order."], "values": {"surface_energy_J_per_m2": 2.52, "work_function_eV": 3.93, "tensile_surface_stress_averaged_over_directions_N_per_m": 2.5, "outer_atoms_move_out_from_slab_middle_A": {"Hf": -0.04, "Fe": -0.02}, "moment_within_spheres_of_topmost_atoms_μB": {"Fe": 2.93, "Hf": 0.53}, "their_moment_within_spheres_in_the_crystal_μB": {"Fe": 2.47, "Hf": 0.59}}, "structure": {"cell": {"a": 4.983, "c": 8.105}, "sites": [["Hf", "4f", "1/3", "2/3", 0.0614], ["Fe", "2a", 0, 0, 0], ["Fe", "6h", 0.8323, 0.6646, 0.25]], "relaxed_in": "r²SCAN", "starting_structure": "a calculated one from the Materials Project", "slab": {"atoms": 36, "thickness_A": 12.9, "surface_cell": {"a": 4.98, "b": 8.11, "gamma": 90.0}}}, "ground_state": {"method": "r²SCAN", "program": "dft", "energy_above_hull_meV_per_atom": 12, "magnetic_order": "ferrimagnetic"}, "notes_on_the_results": {"notes": ["The remaining notes are on the crystal's structure and ground state.", "The crystal lies 12 meV per atom above another structure of this formula, one from the Materials Project in space group Fd-3m."]}, "run_times": {"this_property": ["The learned potential PET-OMat, first guess at the structure, which DFT may not use (12 atoms): 10 s on 4 vCPUs (Intel Xeon).", "The learned potential PET-OMat, screening and relaxations of candidate slabs, 3 runs (at most 96 atoms): from 59 s (1 face) to 2.5 min (12 faces) on 16 vCPUs (AMD EPYC), summing to 4.8 min.", "r²SCAN relaxation in a fixed cell, 6 runs (spin-polarised, cell with vacuum): from 1.9 min (24 atoms, 64 k-points, 5 steps) to 21 min (72 atoms, 16 k-points, 5 steps) on 16 vCPUs, summing to 56 min.", "r²SCAN single point, 12 runs (spin-polarised): from 35 s (12 atoms, 968 k-points) to 22 min (72 atoms, 36 k-points, cell with vacuum) on 16 vCPUs, summing to 70 min.", "Together these used 35 vCPU-hours.", "These runs were for 6 cuts of its faces together."]}}